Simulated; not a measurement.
{"formula": "AgAuTe4", "space_group": "P2/c", "property": "the electronic and static permittivities, Born charges and optical vibrations at Γ", "method": {"name": "the dielectric response, starting from the crystal as relaxed in PBE0", "program": "our DFT code", "as_run": ["Our DFT code calculated the response to a field and the vibrations at Γ by perturbation theory in PBE0, for the relaxed crystal. The force constants come from a coarser k-mesh than usual, on which soft polar vibrations come out too soft."], "in_general": "Perturbation theory gives the electronic permittivity and, except in most magnets, the Born charges. Where it can't take the ground state's functional, another stands in. Harmonic vibrations give the ions' part. Against measurements, r²SCAN's electronic permittivity was typically 5% off (HSE06's 2%), at worst 31% high or 66% low, and the top frequency 3%. Across 120 crystals, r²SCAN's static permittivity was typically 4% off below 20, and 21% above. Our DFT code gives the electrons' response and force constants. A repeat uses VASP. Our own scripts take slopes where runs give only forces or Berry phases, impose symmetry and sum rules, find the modes, and apply Gonze and Lee's formulas."}, "caution": "Some of these results are doubtful; see the notes after them.", "values": {"electronic_permittivity": null, "static_permittivity": null, "refractive_index": null, "birefringence": null, "lowest_optical_vibration_at_Γ_in_cm⁻¹": null, "highest_vibration_at_Γ_without_the_longitudinal_shift_in_cm⁻¹": null, "highest_vibration_at_Γ_with_the_longitudinal_shift_in_cm⁻¹": null}, "structure": {"cell": {"a": 9.025, "b": 4.677, "c": 10.14, "beta": 123.73}, "sites": [["Ag", "2e", 0, 0.0463, 0.25], ["Au", "2b", 0.5, 0.5, 0], ["Te", "4g", 0.21, 0.4623, 0.2057], ["Te", "4g", 0.3058, 0.1194, 0.0419]], "relaxed_in": "PBE0", "starting_structure": "a measured one from the Crystallography Open Database"}, "notes_on_the_results": {"notes": ["Our DFT code calculated the response to a field and the vibrations at Γ by perturbation theory in PBE0, for the relaxed crystal. The force constants come from a coarser k-mesh than usual, on which soft polar vibrations come out too soft.", "This tool's values are printed only as calculated, and are too unsure to count as results. The response to a field didn't converge with the k-points of our usual mesh, and no finer one was run. It has a soft vibration that may be polar, which may need a finer k-mesh than is used for a cell of this size.", "Electronic permittivity ε∞, with the ions held: 10.81 along b, and from 13.77 to 17.36 in the plane of a and c, with a mean of 13.98. Well below the gap and above the vibrations, the mean gives a refractive index of 3.739, and the birefringence is 0.879.", "Born charges in e, as means over directions: Ag +1.34 (principal values +0.92, +1.11 and +1.98), Au −0.16 (principal values −1.02, −0.10 and +0.64), Te1 −0.19 (principal values −1.67, −0.64 and +1.76), Te2 −0.40 (principal values −0.91, −0.36 and +0.06).", "Static permittivity, with the ions free and the cell held: 12.2 along b, and from 15.3 to 20.9 in the plane of a and c, with a mean of 16.1. Of the 2.17 that the ions add to the mean, 1.02 comes from the vibration at 63 cm⁻¹ (kinetic energy 59% Te, 21% Au and 20% Ag) and 0.28 from that at 100 cm⁻¹ (80% Te and 15% Ag). The lowest vibration that adds 0.1 or more is at 54 cm⁻¹ (38% Ag, 33% Au and 29% Te), and adds 0.17. The polar vibrations' mean frequency, weighted by what each adds and taken over inverse squares, is 72 cm⁻¹.", "Optical vibrations at Γ, without the longitudinal shift, run from 41 to 182 cm⁻¹, and number 33. The lowest one's kinetic energy is 86% Te and 14% Ag, and the highest one's 53% Au and 47% Te. With the field that a long polar wave brings, the highest frequency in any direction is 182 cm⁻¹, and that vibration's kinetic energy is 57% Te and 43% Au."], "on_the_method": {"caveats": ["This tool's values are printed only as calculated, and are too unsure to count as results. The response to a field didn't converge with the k-points of our usual mesh, and no finer one was run. It has a soft vibration that may be polar, which may need a finer k-mesh than is used for a cell of this size."]}}, "run_times": {"this_calculation": ["Our DFT code, PBE0 DFPT Γ-point phonons with their ground state (12 atoms, 12 k-points): 17 min on 16 vCPUs (AMD EPYC).", "Our DFT code, PBE0 single point (12 atoms, 32 k-points): 40 s on 16 vCPUs (AMD EPYC).", "Our DFT code, PBE0 DFPT permittivity and Born charges with their ground state (12 atoms, 32 k-points): 14 min on 32 vCPUs (Intel Xeon).", "Our DFT code, r²SCAN DFPT permittivity and Born charges with their ground state, 2 runs (12 atoms): 1.9 min (32 k-points) and 15 min (112 k-points, 896-point k-mesh for the field's response in a reduced basis) on 16 vCPUs.", "Together these used 17 vCPU-hours."]}}